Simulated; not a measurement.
{"formula": "BiZnFeO5", "space_group": "P2_1/c", "property": "effective masses", "method": {"name": "r²SCAN+U without spin–orbit coupling or phonons, as the bare bands' conductivity masses, averaged over each edge's carriers at 300 K", "program": "The DFT code and BoltzTraP2 26.3.1"}, "notes": ["A carrier's mass is the harmonic mean over directions.", "The distance to the next band is the least at one k-point, among the states within 0.1 eV of the edge.", "Spin–orbit coupling on its heavy atoms can change the masses markedly.", "The moments are held in their order, which a real crystal may have lost at 300 K. Another order, even of nearly the same energy, can halve or double a heavy mass.", "These masses can depend strongly on the U, and with the same U two codes differed by a quarter in one of our tests. Real carriers in such a crystal may hop as small polarons, which are left out.", "Coordinates of k are in the reciprocal axes of the conventional cell.", "The remaining notes are on the crystal's structure and ground state.", "In our tests on oxides, the gap in r²SCAN with a U missed measured ones by 0.5 eV on average, and was about as often too wide as too narrow.", "r²SCAN+U can choose the wrong magnetic order, or give one to a crystal that really has none."], "caution": "Some of these results are doubtful; see the notes after them.", "structure": {"cell": {"a": 5.119, "b": 10.457, "c": 8.46, "beta": 102.77}, "sites": [["Bi", "4e", 0.0403, 0.0971, 0.1582], ["Zn", "4e", 0.4836, 0.1324, 0.8537], ["Fe", "4e", 0.1007, 0.6173, 0.9236], ["O", "4e", 0.1148, 0.5543, 0.1379], ["O", "4e", 0.2067, 0.2212, 0.6956], ["O", "4e", 0.2212, 0.0504, 0.9624], ["O", "4e", 0.2678, 0.7174, 0.4707], ["O", "4e", 0.3092, 0.5427, 0.782]], "relaxed_in": "r²SCAN+U (U = 2.5 eV on Fe)", "starting_structure": "a calculated one from the Materials Project"}, "values": {"electron_mass_mₑ": 0.38, "electron_masses_by_direction_mₑ": {"along b": 0.28, "at 18° from [101]": 0.43, "at 10° from [10−1]": 0.53}, "electron_density_of_states_mass_mₑ": 0.38, "effective_density_of_conduction_states_at_300_K_per_cm3": 5.9e+18, "conduction_bottom_at": "Γ", "distance_to_the_next_conduction_band_of_its_spin_eV": 1.09, "hole_mass_mₑ": 4.8, "hole_masses_by_direction_mₑ": {"along b": 2.6, "at 2° from [10−1]": 6.7, "at 27° from [101]": 10}, "hole_density_of_states_mass_mₑ": 7.8, "effective_density_of_valence_states_at_300_K_per_cm3": 5.5e+20, "valence_top_at": "near k = (0.3, 0.15, −0.41)", "distance_to_the_next_valence_band_of_its_spin_eV": 0.18}, "ground_state": {"method": "r²SCAN+U", "program": "dft", "energy_above_hull_meV_per_atom": 97, "magnetic_order": "antiferromagnetic"}, "notes_on_the_results": {"notes": ["The gap of these bands, 0.63 eV, is well under HSE06's, 1.60, but HSE06 can overstate the gaps of such compounds, so either may be the nearer.", "The remaining notes are on the crystal's structure and ground state.", "The ground state's band edges weren't searched for again with spin–orbit coupling, so its gap with that may be too wide."], "on_the_method": {"known_error": "We have no test on magnets or on bands as narrow as its holes', whose masses depend strongly on the functional and the U, and whose real carriers often hop as small polarons."}}, "run_times": {"this_property": ["r²SCAN+U single point with band energies, 7 runs (32 atoms, 108 k-points, spin-polarised): from 35 s (bands at 1 k-point) to 7.2 min (bands at 320 k-points) on 16 vCPUs, summing to 17 min.", "BoltzTraP2, band interpolation and Boltzmann transport (32 atoms, 8 bands, 647 irreducible k-points): 27 s on 4 vCPUs (AMD EPYC).", "Together these used 4.4 vCPU-hours."]}}